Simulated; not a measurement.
{"formula": "Ta2Rh2Pt", "space_group": "C2/m", "property": "relaxed structure and formation energy", "method": {"name": "r²SCAN", "program": "dft", "known_error": "On alloys and other crystals with few anions or none in our tests, it missed measured formation enthalpies by 0.05 eV per atom and volumes by 1.5% on average. Its competing phases and elements may have used any of our builds. Put on one zero, their energies agreed within 0.13 meV per atom in nine of ten, but about one magnetic run in fifty ended in another state."}, "notes": ["A learned potential took the relaxation's first steps, and DFT finished it. No distortion of lower symmetry was looked for, except any that an order of spins or orbitals brings, so the crystal may be unstable against one.", "The values with spin–orbit coupling rest on a further run, with no atom moved. All the others leave it out.", "The hull is built from a list of measured and predicted phases of these elements, in the same method. Most of those were relaxed by a learned potential and then loosely by DFT, which in a few left the potential's cell as it was.", "In our tests the cohesive energies of 22 transition metals missed by 0.4 eV per atom on average, and a compound carries its elements' errors in proportion.", "The states at the Fermi level are averaged over about 0.1 eV.", "The formation energy is relative to bcc Ta, fcc Rh and fcc Pt.", "Our list of phases has no other structure of this formula, so none was compared."], "values": {"formation_energy_eV_per_atom": -0.573, "energy_above_hull_meV_per_atom": 86, "cohesive_energy_eV_per_atom": 7.07, "band_gap_eV": 0.0, "states_at_fermi_level_per_eV_per_atom": 0.67, "unenhanced_sommerfeld_coefficient_mJ_per_K2_per_mol_of_atoms": 1.57, "density_g_per_cm3": 16.27, "volume_Å3_per_atom": 15.57, "magnetic_order": "none", "formation_energy_with_spin_orbit_eV_per_atom": -0.576, "band_gap_with_spin_orbit_eV": 0.0, "states_at_fermi_level_with_spin_orbit_per_eV_per_atom": 0.63, "dimensions_of_bonding": 3, "is_polar": false, "nearest_neighbours_Å": {"Ta–Pt": 2.71, "Ta–Rh": 2.73}, "neighbours": {"Ta": "3 Pt (2 at 2.71 and 1 at 2.97 Å), 6 Rh at 2.73 to 2.79 Å and 3 Ta (1 at 2.82 and 2 at 2.97 Å) [cuboctahedron]", "Rh": "6 Ta at 2.73 to 2.79 Å, 3 Rh (1 at 2.74 and 2 at 2.89 Å) and 3 Pt (2 at 2.80 and 1 at 2.88 Å) [cuboctahedron]", "Pt": "6 Ta (4 at 2.71 and 2 at 2.97 Å) and 6 Rh (4 at 2.80 and 2 at 2.88 Å) [cuboctahedron]"}, "shortest_distances_of_other_pairs_Å": {"Pt–Pt": 3.91}, "lowest_mixture_of_other_formulas": [{"formula": "TaRh2", "space_group": "I4_1/amd", "share_of_atoms": 0.525, "formation_energy_eV_per_atom": -0.633, "structure_is_from": "our own calculations"}, {"formula": "Ta4RhPt3", "space_group": "C2/m", "share_of_atoms": 0.4, "formation_energy_eV_per_atom": -0.663, "structure_is_by_analogy": true}, {"formula": "TaPt2", "space_group": "Cmcm", "share_of_atoms": 0.075, "formation_energy_eV_per_atom": -0.817, "structure_is_from": "the Materials Project"}], "energy_above_that_mixture_meV_per_atom": 86}, "structure": {"cell": {"a": 8.88, "b": 3.907, "c": 6.246, "beta": 134.06}, "sites": [["Ta", "4i", 0.42, 0, 0.2102], ["Rh", "4i", 0.1977, 0, 0.6099], ["Pt", "2a", 0, 0, 0]], "relaxed_in": "r²SCAN", "before_relaxation": {"source": "a calculated one from the Alexandria database", "space_group": "C2/m", "cell": {"a": 8.955, "b": 3.942, "c": 6.294, "beta": 134.25}, "sites": [["Ta", "4i", 0.4192, 0, 0.2092], ["Rh", "4i", 0.1976, 0, 0.6099], ["Pt", "2a", 0, 0, 0]]}}, "notes_on_the_results": {"notes": ["No lower state came from starting with parallel or opposed spins."]}, "run_times": {"relaxation_and_ground_state": ["The learned potential PET-MAD, first guess at the structure, which DFT may not use (5 atoms): 16 s on 4 vCPUs (AMD EPYC).", "r²SCAN single point, 7 runs (5 atoms): from 9 s (384 k-points, light settings) to 35 s (384 k-points, spin-polarised, light settings) on 4 vCPUs, summing to 2.4 min.", "r²SCAN single point, 4 runs (10 atoms, 192 k-points, spin-polarised, light settings): 7 to 12 s each on 16 vCPUs (AMD EPYC), summing to 40 s.", "r²SCAN relaxation (5 atoms, 500 k-points, 7 steps): 8 s on 16 vCPUs (AMD EPYC).", "r²SCAN single point with band energies (5 atoms, 576 k-points, bands at 774 k-points): 11 s on 16 vCPUs (AMD EPYC).", "r²SCAN single point with density of states (5 atoms, 288 k-points, 2,304-point k-mesh for the density of states): 8 s on 16 vCPUs (AMD EPYC).", "r²SCAN+SOC single point with density of states (5 atoms, 288 k-points, 2,304-point k-mesh for the density of states): 22 s on 16 vCPUs (AMD EPYC).", "Together these used 34 vCPU-minutes."]}}